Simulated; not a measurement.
{"formula": "RbMnSn2Br8", "space_group": "P-1", "property": "relaxed structure and formation energy", "method": {"name": "r²SCAN+U+rVV10 (U = 1.7 eV on Mn)", "program": "dft", "known_error": "On oxides and halides with a U in our tests, it missed measured formation enthalpies by 0.03 eV per atom and volumes by 2% on average. Its competing phases and elements may have used any of our builds. Put on one zero, their energies agreed within 0.13 meV per atom in nine of ten, but about one magnetic run in fifty ended in another state."}, "notes": ["The values with spin–orbit coupling rest on a further run, with no atom moved and the spins started along c. All the others leave it out.", "The hull is built from a list of measured and predicted phases of these elements, in the same method. Most of those were relaxed by a learned potential and then loosely by DFT, which in a few left the potential's cell as it was.", "The energies of the metals with a U, and of O₂, F₂ and Cl₂, each have a shift that is fitted to measured formation enthalpies.", "The states at the Fermi level are averaged over about 0.1 eV.", "A label such as Br1 counts that element's sites, in the structure's order.", "The formation energy is relative to bcc Rb, Mn's fitted energy, grey Sn and solid Br₂.", "Our list of phases has no other structure of this formula, so none was compared.", "r²SCAN+U+rVV10 can choose the wrong magnetic order, or give one to a crystal that really has none."], "caution": "Some of these results are doubtful; see the notes after them.", "structure": {"cell": {"a": 6.746, "b": 7.116, "c": 8.735, "alpha": 82.24, "beta": 70.75, "gamma": 90.67}, "sites": [["Rb", "1a", 0, 0, 0], ["Mn", "1b", 0, 0, 0.5], ["Sn", "2i", 0.4637, 0.3972, 0.2585], ["Br", "2i", 0.1482, 0.2837, 0.5852], ["Br", "2i", 0.2168, 0.7767, 0.6381], ["Br", "2i", 0.2261, 0.5591, 0.059], ["Br", "2i", 0.3484, 0.0533, 0.2118]], "relaxed_in": "r²SCAN+U+rVV10 (U = 1.7 eV on Mn)", "before_relaxation": {"source": "a calculated one from the Alexandria database", "space_group": "P-1", "cell": {"a": 7.264, "b": 7.589, "c": 8.923, "alpha": 77.12, "beta": 73.08, "gamma": 89.09}, "sites": [["Rb", "1a", 0, 0, 0], ["Mn", "1b", 0, 0, 0.5], ["Sn", "2i", 0.4604, 0.3685, 0.2491], ["Br", "2i", 0.1273, 0.2557, 0.574], ["Br", "2i", 0.1707, 0.7873, 0.6571], ["Br", "2i", 0.2433, 0.5724, 0.0586], ["Br", "2i", 0.3423, 0.0493, 0.2159]]}}, "values": {"formation_energy_eV_per_atom": -1.027, "energy_above_hull_meV_per_atom": 124, "band_gap_eV": 0.0, "states_at_fermi_level_per_eV_per_atom": 0.16, "unenhanced_sommerfeld_coefficient_mJ_per_K2_per_mol_of_atoms": 0.38, "density_g_per_cm3": 4.31, "volume_Å3_per_atom": 32.63, "magnetic_order": "antiferromagnetic", "kind_of_order_is_decided_in_this_method": false, "net_moment_μB_per_formula_unit": 0.0, "formation_energy_with_spin_orbit_eV_per_atom": -1.021, "band_gap_with_spin_orbit_eV": 0.0, "states_at_fermi_level_with_spin_orbit_per_eV_per_atom": 0.16, "dimensions_of_bonding": 3, "is_polar": false, "nearest_neighbours_Å": {"Mn–Br": 2.55, "Sn–Br": 2.68, "Rb–Br": 3.48}, "neighbours": {"Rb": "10 Br (8 at 3.48 to 3.71 and 2 at 4.21 Å) [2 more Br at 4.40 Å]", "Mn": "6 Br (2 at 2.55, 2 at 2.61 and 2 at 2.80 Å) [MnBr₆ octahedron]", "Sn": "5 Br at 2.68 to 2.94 Å", "Br1 and Br2": "1 Mn at 2.55 to 2.61 Å, 1 Sn at 2.83 to 2.94 Å (Mn–Br–Sn 94 to 165°) and 1 Rb at 3.61 to 3.71 Å", "Br3": "2 Sn at 2.84 and 2.88 Å (101° apart) and 1 Rb at 3.55 Å", "Br4": "1 Sn at 2.68 Å, 1 Mn at 2.80 Å (Sn–Br–Mn 94°) and 2 Rb at 3.48 and 4.21 Å"}, "lowest_mixture_of_other_formulas": [{"formula": "SnBr2", "space_group": "Pnma", "share_of_atoms": 0.375, "formation_energy_eV_per_atom": -0.832, "structure_is_from": "the Materials Project"}, {"formula": "Rb2SnBr6", "space_group": "Fm-3m", "share_of_atoms": 0.375, "formation_energy_eV_per_atom": -1.399, "structure_is_from": "the Materials Project"}, {"formula": "MnBr2", "space_group": "P-3m1", "share_of_atoms": 0.25, "formation_energy_eV_per_atom": -1.259, "structure_is_from": "the Materials Project"}], "energy_above_that_mixture_meV_per_atom": 124}, "notes_on_the_results": {"notes": ["DFT reaches this structure both by itself and after a learned potential has taken the relaxation's first steps. No distortion of lower symmetry was looked for, except any that an order of spins or orbitals brings, so the crystal may be unstable against one.", "Through its 6 Br, Mn shares edges with 2 Sn, and corners with 2 Sn. Through its 5 Br, Sn shares edges with 1 Mn and 1 Sn, and a corner with 1 Mn. That count leaves out Rb.", "The magnetic order is undecided, since the lowest states are too close to rank with confidence.", "Occupations of the d shells' natural orbitals, out of 1 for each spin, with U = 1.7 eV on Mn: Mn, majority 1.00 × 3, 0.99, 0.91 and minority 0.15, 0.10, 0.04, 0.03 × 2.", "The electrons with a U may settle in several states, and this is the lowest that a search found in this cell.", "Any gap is under 0.05 eV. Its Fermi level lies about 0.3 eV below a gap of about 2.8 eV, with 2 holes between them for every 24 atoms.", "The crystal comes out as a metal with its U, which suits insulators: a U favours moments, and an order of charges or orbitals that would open a gap can be missed."]}, "run_times": {"relaxation_and_ground_state": ["The learned potential PET-OMat, first guess at the structure, which DFT may not use (12 atoms): 10 s on 4 vCPUs (Intel Xeon).", "r²SCAN+U+rVV10 single point, 31 runs (spin-polarised): from 8 s (12 atoms, 36 k-points) to 79 s (12 atoms, 240 k-points) on 16 vCPUs, summing to 13 min.", "r²SCAN+U+rVV10 search for the lowest filling of the orbitals, 3 runs (spin-polarised, light settings): from 46 s (12 atoms, 8 k-points) to 51 s (24 atoms, 4 k-points) on 4 vCPUs (Intel Xeon), summing to 2.4 min.", "r²SCAN+U+rVV10 relaxation, 4 runs (12 atoms, spin-polarised): from 48 s (48 k-points, 13 steps) to 75 s (96 k-points, 7 steps) on 16 vCPUs (Intel Xeon), summing to 3.9 min.", "r²SCAN+U+rVV10 single point with band energies (24 atoms, 120 k-points, bands at 184 k-points, spin-polarised): 82 s on 16 vCPUs (AMD EPYC).", "r²SCAN+U+rVV10 single point with density of states (24 atoms, 30 k-points, 240-point k-mesh for the density of states, spin-polarised): 7.8 min on 16 vCPUs (Intel Xeon).", "r²SCAN+U+rVV10+SOC single point with density of states (24 atoms, 30 k-points, 240-point k-mesh for the density of states): 19 min on 16 vCPUs (AMD EPYC).", "Together these used 12 vCPU-hours."]}}